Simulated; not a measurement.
{"formula": "SrVP", "space_group": "P4/nmm", "property": "electric field gradients and quadrupole couplings", "method": {"name": "r²SCAN+rVV10", "program": "dft", "known_error": "In our tests on 74 crystals, none a known magnet or with a U, 83 quadrupole couplings lay typically 10% from the measured ones, but small ones can be far off, and in four salts with nearly degenerate d orbitals Fe's Mössbauer splittings were mostly 1.6 to 3 times too large."}, "notes": ["The gradients are for atoms at rest. Vzz is the tensor's principal value of largest size. A coupling is the size of eQVzz/h, for the isotope's tabulated quadrupole moment Q (Stone, IAEA, INDC(NDS)-0833, 2021).", "The gradients are those of the magnetic state, whose order, uneven filling of the orbitals or slight distortion can give a site a gradient or an asymmetry that the structure's symmetry forbids. Where it makes a site's atoms differ, the largest is given. An NQR line leaves out the hyperfine field of that order, which would split it."], "caution": "Some of these results are doubtful; see the notes after them.", "values": {"sites": {"Sr": {"Vzz_1e21_V_per_m2": -5.09, "asymmetry": 0.0, "isotope": "87Sr", "quadrupole_coupling_size_MHz": 37.5, "highest_NQR_line_MHz": 6.25}, "V": {"Vzz_1e21_V_per_m2": 0.65, "asymmetry": 0.0, "Vzz_axis": "along c", "isotope": "51V", "quadrupole_coupling_size_MHz": 0.815, "highest_NQR_line_MHz": 0.175}, "P": {"Vzz_1e21_V_per_m2": -0.16, "asymmetry": 0.0}}}, "structure": {"origin_choice": 2, "cell": {"a": 3.79, "c": 9.915}, "sites": [["Sr", "2c", 0.25, 0.25, 0.3045], ["V", "2a", 0.75, 0.25, 0], ["P", "2c", 0.25, 0.25, 0.8454]], "relaxed_in": "r²SCAN+rVV10", "starting_structure": "a calculated one from the Alexandria database"}, "ground_state": {"method": "r²SCAN+rVV10", "program": "dft", "energy_above_hull_meV_per_atom": 103, "magnetic_order": "antiferromagnetic"}, "notes_on_the_results": {"notes": ["By Löwdin's projections, V's d orbitals hold 3.99 electrons, and dxy + dx²−y² − (dxz + dyz)/2 − dz² is +0.03, with z along the axis of Vzz. These counts move charge from anions to cations, so they compare only between sites with like neighbours, and to about 0.03 electron. A positive imbalance makes Vzz more positive, but uneven p orbitals, which aren't counted, often outweigh it.", "At Sr and P, a coarser mesh of k-points may change the gradient by up to a quarter, or by 0.04 × 10²¹ V/m² where it is small.", "The remaining notes are on the crystal's structure and ground state.", "Only some starts reach its moments, and DFT often gives such a metal moments that the real one lacks, so this one's may not be real."]}, "run_times": {"this_property": ["r²SCAN+rVV10 single point with electric field gradients, 2 runs (6 atoms, spin-polarised): 25 s (1,296 k-points) and 59 s (2,700 k-points) on 16 vCPUs.", "r²SCAN+rVV10 single point (6 atoms, 784 k-points, spin-polarised): 17 s on 16 vCPUs (AMD EPYC).", "Together these used 27 vCPU-minutes."]}}